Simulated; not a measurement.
{"fragment": "Al(CH3)Cl", "formula": "AlCH3Cl", "face": "IrAl(110)", "about": "Part of a network of reactions for the thermal atomic layer deposition of IrAl on itself. The slab was cut from the crystal at rev-vdW-DF2's lattice (a = 3.006 Å), and is 6.5 Å thick, with its lowest 50% of atoms held and Al and Ir outermost. In rev-vdW-DF2 it had the lowest surface energy, by only 1 to 3%, of 8 endings of 5 low-index faces that aren't polar, each in its smallest cell, at chemical potentials midway between those of the film's equilibria with its two neighbouring solids. In rev-vdW-DF2's tests of this slab with Cl, CO and an adatom, a finer k-mesh than the energies' moved an energy of adsorption by up to 0.04 eV (2.2%), a wider cell (where the site was the same) by 0.02 eV (1.0%), and more held layers by 0.08 eV (4.1%), where the percentages are of those energies' mean size.", "method": "Plane-wave PAW DFT. rev-vdW-DF2 made the structures and vibrations, from starts that learned potentials proposed, and r²SCAN+rVV10, optB88-vdW and RPBE are single points on those structures. optB88-vdW is close kin to rev-vdW-DF2, so their agreement shows little, and RPBE has no dispersion, so it binds large fragments too weakly. A star marks what is adsorbed. Each fragment is alone in its cell on a clean face, where a film that grows is crowded and rough. Energies are electronic, with no zero-point energy unless they say so. The slab is Al32Ir32, with its lowest 32 atoms held, in a cell of 1.02 nm² by 25 Å, with a dipole correction. Its k-mesh is 2×2 shifted for structures and 3×3 for energies, which are extrapolated from a Gaussian smearing of 0.2 eV. Each energy had a search for lower electronic states. rev-vdW-DF2's also tested for a magnet, and the other methods have spin only where it found one. Free molecules and solids were relaxed in rev-vdW-DF2 too, in cells and meshes of their own, and each method has one cutoff for them and the slab. Atoms count as bonded within 1.22 times the sum of their covalent radii plus 0.1 Å, and hollows of different stacking aren't told apart. Wavenumbers are with the slab held still, so by the reduced mass the stretch of a bond to one of its atoms is too low, by up to about half where that atom is much the lighter.", "search": "The learned potential PET-MAD relaxed 112 starts, which were made by docking it at random sites. It then tried 64 changes to the lowest. Another learned potential relaxed 144 more starts. DFT relaxed 5 of the proposed structures.", "known_errors": ["Against 9 binding energies of H, O and small molecules on Ru, Rh and Ir, derived from measurements, the mean absolute error was 0.33 eV (29% of the mean size) in rev-vdW-DF2, 0.49 (43%) in r²SCAN+rVV10, 0.33 (29%) in optB88-vdW and 0.29 (25%) in RPBE. In rev-vdW-DF2, all of them were too strong. RPBE's error is mostly that of NH₃ and two alkanes, which it binds too weakly or not at all. In rev-vdW-DF2, 7 differences between them of over 0.2 eV (0.61 on average) were 25% off, and 100% had the right sign. So rev-vdW-DF2 missed our pass mark (0.2 eV and 25%, with differences under 50% off and 85% right in sign). Trends between faces are barely tested. No measured case had a halogen, a precursor or a large ligand, or was on Mo or a compound.", "In all 26 whole reactions that were checked against tabulated enthalpies (of metal halides, carbonyls and RuO₄), all four methods put the way from the gaseous precursor to the film too far uphill, by a mean 1.6 to 1.9 eV a molecule (47% to 57% of the mean size). Their spread doesn't show this error, and how it's shared among the steps is unknown.", "A random 75 early fragments were searched again, about three times as hard and from another seed. In rev-vdW-DF2 that found a state over 0.1 eV lower (3% of a mean formation energy) in 6 of them, by at most 0.8 eV. The larger ones among them had had about 50 to 65 starts on PET-MAD, where later ones have 112."], "first_starts_that_became_something_else_on_PET-MAD": {"Al(CH3)* + Cl*": 10, "AlCl* + CH3*": 5}, "formation_energy_eV": {"reaction": "Al(solid) + CH4(g) + HCl(g) → Al(CH3)Cl* + H2(g)", "rev-vdW-DF2": -2.41, "r²SCAN+rVV10": -2.56, "optB88-vdW": -2.59, "RPBE": -1.74, "range": "0.85 eV, 37% of their mean size (0.18 eV without RPBE)", "signs": "agree"}, "in_rev-vdW-DF2": {"bonded": "Al to 2 Al and 2 Ir; Cl to 1 Al", "bonds_to_the_slab_Å": {"Al1–Ir(s)": [2.57, 2.57], "Al1–Al(s)": [2.84, 2.96], "Cl6–Al(s)": [2.49]}, "own_bonds_Å": {"Al1–C2": 1.96, "C2–H3": 1.1, "C2–H4": 1.1, "C2–H5": 1.1, "Al1–Cl6": 2.28}, "bader_charge_e": 0.55, "bader_charges_e": {"Al1": 2.1, "C2": -0.72, "H3": 0.0, "H4": 0.01, "H5": 0.01, "Cl6": -0.85}, "work_function_eV": {"clean": 5.22, "with_it": 5.24}, "d_band_centre_of_the_bonded_atoms_when_clean_eV": -1.69, "largest_move_of_a_slab_atom_Å": 0.18, "wavenumbers_cm-1": "69 72 76 100 135 141 152 242 349 620 633 660 1169 1391 1393 2926 3006 3007", "poses_and_their_eV_above_it_on_the_structures_mesh": [["Al to 2 Al and 2 Ir; Cl to 1 Al", 0.0], ["Al to 1 Ir; Cl to 1 Ir", 0.23], ["Al to 2 Al and 2 Ir; C to 1 Ir", 0.44]], "structure_Å": "Al1 0.00 0.00 1.91; C2 -0.97 0.68 3.47; H3 -1.84 1.29 3.18; H4 -1.33 -0.15 4.10; H5 -0.30 1.31 4.09; Cl6 1.77 -1.25 2.64; Al(s) -1.77 1.25 -0.10; Al(s) 1.82 -1.29 0.15; Ir(s) 0.87 1.21 -0.17; Ir(s) -0.85 -1.23 -0.17"}, "run_times": ["a search for a fragment's poses with the learned potential PET-MAD (70 atoms): 303 s on 16 vCPUs (AMD EPYC).", "relaxations with a learned potential, and not DFT (70 atoms): 23 s on one shared H100.", "rev-vdW-DF2 relaxation of a slab, 6 runs (64 to 70 atoms): 18 to 301 s each on 16 vCPUs (AMD EPYC, Intel Xeon).", "rev-vdW-DF2 single point on a slab, with a search for lower electronic states, 3 runs (64 to 70 atoms): 13 to 284 s each on 16 vCPUs (AMD EPYC).", "r²SCAN+rVV10 single point on a slab, with a search for lower electronic states, 2 runs (64 to 70 atoms): 79 to 367 s each on 16 vCPUs (AMD EPYC, Intel Xeon).", "optB88-vdW single point on a slab, with a search for lower electronic states, 2 runs (64 to 70 atoms): 30 to 35 s each on 16 vCPUs (AMD EPYC).", "RPBE single point on a slab, with a search for lower electronic states, 2 runs (64 to 70 atoms): 19 to 51 s each on 16 vCPUs (AMD EPYC, Intel Xeon).", "rev-vdW-DF2 force constants of an adsorbate by finite differences in the DFT code (70 atoms): 291 s on 16 vCPUs (AMD EPYC)."]}